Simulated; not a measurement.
{"formula": "Sr2AgGa3Al4", "space_group": "P-4m2", "property": "plasma frequency and Fermi velocity", "method": {"name": "r²SCAN", "program": "The DFT code and BoltzTraP2 26.3.1", "known_error": "In our tests on 28 metals, its plasma frequencies missed the measured ones by 13% in the median and were mostly too high, most of all in the magnets Fe and FeSn, at 1.7 and 2.6 times the measured."}, "notes": ["BoltzTraP2 interpolated the bands from 4301 irreducible k-points. The sums over the Fermi surface are at 300 K, without spin–orbit coupling. The plasma frequency is Drude's, unscreened. All electrons are taken to have one mean free path λ, which isn't calculated. Correlations that make electrons heavier are left out."], "structure": {"cell": {"a": 4.36, "c": 11.153}, "sites": [["Sr", "2g", 0, 0.5, 0.2492], ["Ag", "1a", 0, 0, 0], ["Ga", "1b", 0.5, 0.5, 0], ["Ga", "2g", 0, 0.5, 0.6369], ["Al", "1c", 0.5, 0.5, 0.5], ["Al", "1d", 0, 0, 0.5], ["Al", "2g", 0, 0.5, 0.8689]], "relaxed_in": "r²SCAN", "starting_structure": "a calculated one from the Alexandria database"}, "values": {"plasma_frequency_eV": 4.01, "rms_fermi_velocity_1e5_m_per_s": 7.09, "resistivity_times_mean_free_path_1e-16_ohm_m2": 23.3, "lowest_plasma_frequency_eV": 1.89, "highest_plasma_frequency_eV": 4.73, "resistivity_times_mean_free_path_along_best_axis_1e-16_ohm_m2": 17.4, "resistivity_times_mean_free_path_along_worst_axis_1e-16_ohm_m2": 73.0}, "ground_state": {"method": "r²SCAN", "program": "dft", "energy_above_hull_meV_per_atom": 21, "magnetic_order": "none"}, "notes_on_the_results": {"notes": ["The plasma frequency is 4.73 eV in the ab plane and 1.89 along c, with a root mean square of 4.01. On their own k-mesh, these sums have 0.26 states per eV and atom at the Fermi level.", "The resistivity times λ is 17.4 × 10⁻¹⁶ Ω m² in the ab plane and 73.0 along c, with a harmonic mean of 23.3."]}, "run_times": {"this_property": ["r²SCAN single point with band energies (10 atoms, 200 k-points, bands at 50 k-points): 29 s on 4 vCPUs (AMD EPYC).", "r²SCAN single point with band energies, 11 runs (10 atoms, 200 k-points): from 12 s (bands at 105 k-points) to 63 s (bands at 2,150 k-points) on 16 vCPUs (AMD EPYC), summing to 5.8 min.", "BoltzTraP2, band interpolation and Boltzmann transport, 5 runs (10 atoms): from 8 s (4 bands, 50 irreducible k-points) to 26 s (5 bands, 1,632 irreducible k-points) on 4 vCPUs (AMD EPYC), summing to 61 s.", "BoltzTraP2, band interpolation and Boltzmann transport (10 atoms, 5 bands, 4,301 irreducible k-points): 1.7 min on 32 vCPUs (AMD EPYC).", "Together these used 2.6 vCPU-hours."]}}